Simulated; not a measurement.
{"series": "Ru adatoms on faces of Ru", "what_changes": "the face", "about": "These values are gathered from the members' own records, and the series may have further members that aren't given here. A pair of members is compared in the methods that have both. The methods disagree on it if two put it in opposite orders, each by more than any stated margin, and it's otherwise too close to tell if one is within that margin. Signs are counted likewise. A percentage is null where the mean size is within the margin. Agreement between methods doesn't show that they're right.", "quantities": [{"quantity": "barrier for hopping, in the easiest direction, in eV", "methods_and_checks": ["Plane-wave PAW in the DFT code. Sites and paths were searched on a learned potential that was corrected to each member's first method, and were converged in every semilocal one, while any hybrid's values are single points. A barrier for hopping is the highest saddle on the lowest route that was found from the adatom's lowest site to a copy of it, less that site's energy. On flat faces, mostly of metals, r²SCAN+rVV10's barriers have a median error of 26% against 87 measurements, which misses our mark of 20%."], "members": [{"member": "Ru(0001)", "note": "Its own record lists a doubt.", "r²SCAN+rVV10": 0.437, "PBEsol": 0.582, "RPBE": 0.524}, {"member": "Ru(10-10)", "note": "Its own record lists a doubt.", "PBEsol": 0.54, "r²SCAN+rVV10": 0.441, "RPBE": 0.503}], "agreement": {"margin": 0.02, "all methods": {"on_each_member's_sign": {"agree": 2, "disagree": 0}, "on_each_pair's_order": {"agree": 0, "disagree": 0, "too_close_to_tell": 1}}, "PBEsol against r²SCAN+rVV10": {"on_each_member's_sign": {"agree": 2, "disagree": 0}, "on_each_pair's_order": {"agree": 0, "disagree": 0, "too_close_to_tell": 1}, "mean_difference": 0.122, "mean_absolute_difference_as_percent_of_the_mean_size": 27.8, "mean_absolute_difference_in_changes_between_members_as_percent_of_their_mean_size": null}, "RPBE against r²SCAN+rVV10": {"on_each_member's_sign": {"agree": 2, "disagree": 0}, "on_each_pair's_order": {"agree": 0, "disagree": 0, "too_close_to_tell": 1}, "mean_difference": 0.0745, "mean_absolute_difference_as_percent_of_the_mean_size": 17.0, "mean_absolute_difference_in_changes_between_members_as_percent_of_their_mean_size": null}}}, {"quantity": "adsorption energy, in eV", "methods_and_checks": ["Plane-wave PAW in the DFT code. Sites and paths were searched on a learned potential that was corrected to each member's first method, and were converged in every semilocal one, while any hybrid's values are single points. An adsorption energy is from the clean slab and the free atom, and is negative where the atom binds. Against 26 measured adsorption energies of metal atoms, nearly all on metals, r²SCAN+rVV10's median error is 26% (0.53 eV; always guessing the measured median gives 15%), and it binds too strongly in 21. That misses our mark of 10%."], "members": [{"member": "Ru(0001)", "note": "Its own record lists a doubt.", "r²SCAN+rVV10": -5.267, "PBEsol": -6.246, "RPBE": -4.788}, {"member": "Ru(10-10)", "note": "Its own record lists a doubt.", "PBEsol": -6.855, "r²SCAN+rVV10": -5.788, "RPBE": -5.263}], "agreement": {"margin": 0.02, "all methods": {"on_each_member's_sign": {"agree": 2, "disagree": 0}, "on_each_pair's_order": {"agree": 1, "disagree": 0}}, "PBEsol against r²SCAN+rVV10": {"on_each_member's_sign": {"agree": 2, "disagree": 0}, "on_each_pair's_order": {"agree": 1, "disagree": 0}, "mean_difference": -1.02, "mean_absolute_difference_as_percent_of_the_mean_size": 18.5, "mean_absolute_difference_in_changes_between_members_as_percent_of_their_mean_size": 16.9}, "RPBE against r²SCAN+rVV10": {"on_each_member's_sign": {"agree": 2, "disagree": 0}, "on_each_pair's_order": {"agree": 1, "disagree": 0}, "mean_difference": 0.502, "mean_absolute_difference_as_percent_of_the_mean_size": 9.1, "mean_absolute_difference_in_changes_between_members_as_percent_of_their_mean_size": 8.8}}}]}